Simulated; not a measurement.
{"formula": "Tl3Ac2NpSe6", "space_group": "C2/m", "property": "magnetic ground state among collinear orders", "method": {"name": "r²SCAN+rVV10", "program": "dft", "known_error": "On compounds of Ce, Yb and the actinides in our tests, it told rightly whether a magnet has a net moment or is an antiferromagnet in 29 of 41, and gave moments to 30 of 43 that have no magnetic order."}, "notes": ["The moments are spins alone, and a site's is that within a sphere whose radius is about 0.4 of its atom's shortest bond.", "The values with spin–orbit coupling rest on a further run, with no atom moved and the spins started along c. All the others leave it out. A small change in an actinide's spin doesn't show that the coupling matters little.", "A partly filled 5f shell has several states in r²SCAN, and a calculation can end in one that is up to 0.1 eV per atom above the lowest, with another gap and another ranking of the magnetic orders.", "The moments on neptunium are the spins alone, without the orbital moment, which opposes the spin and is usually as large or larger. The real moments on neptunium, and their order, may be quite different, or they may vanish.", "r²SCAN puts the filled 5f levels of neptunium too high and the empty ones too low, so the real gap may be much wider than r²SCAN's.", "With spin–orbit coupling a gap in r²SCAN+rVV10 is usually too narrow, so it needn't be nearer the real one than the gap without."], "caution": "Some of these results are doubtful; see the notes after them.", "values": {"magnetic_order": "antiferromagnetic", "kind_of_order_is_decided_in_this_method": true, "net_moment_μB_per_formula_unit": 0.0, "site_moments_μB": {"Np": [3.73, -3.73]}, "with_spin_orbit": {"sizes_of_spin_moments_μB": {"Np": 3.58}}, "without_it_on_the_same_k_points": {"sizes_of_spin_moments_μB": {"Np": 3.73}}, "list_of_orders": [{"order": "the ground state's order (spins opposed in half of the Np–Np pairs at 7.71 Å and all at 8.01 Å)", "energy_meV_per_magnetic_atom": -0.8}, {"order": "spins opposed in half of the Np–Np pairs at 7.71 Å and none at 8.01 Å", "energy_meV_per_magnetic_atom": -0.7}, {"order": "spins opposed in all of the Np–Np pairs at 7.71 Å and all at 8.01 Å", "energy_meV_per_magnetic_atom": -0.6}, {"order": "spins opposed in all of the Np–Np pairs at 7.71 Å and none at 8.01 Å", "energy_meV_per_magnetic_atom": -0.4}, {"order": "parallel spins", "energy_meV_per_magnetic_atom": 0}]}, "structure": {"cell": {"a": 7.718, "b": 13.356, "c": 8.006, "beta": 108.71}, "sites": [["Tl", "2a", 0, 0, 0], ["Tl", "4g", 0, 0.3325, 0], ["Ac", "4h", 0, 0.1666, 0.5], ["Np", "2d", 0, 0.5, 0.5], ["Se", "4i", 0.2535, 0, 0.7199], ["Se", "8j", 0.232, 0.3402, 0.7163]], "relaxed_in": "r²SCAN+rVV10", "starting_structure": "a calculated one from the Alexandria database"}, "ground_state": {"method": "r²SCAN+rVV10", "program": "dft", "energy_above_hull_meV_per_atom": 25}, "notes_on_the_results": {"notes": ["By their coarse meshes of k-points, the list's energies can be several meV off.", "Spins are opposed in 2/3 of the Np–Np pairs at 7.71 Å and in all at 8.01 Å. The spins form alternating (1 1 −1) layers, 5.8 Å apart. With its spins parallel, the net moment is 4.00 μB per formula unit, which counts the spin outside the spheres too. The spins lie 7.7 Å or more apart and hardly couple, so they would be paramagnetic at all but the lowest temperatures.", "This is the lowest state found from six collinear starts. The list's distances and energies, per Np, are from rougher runs with fewer k-points, on the structure relaxed from parallel spins. With the full k-points, and relaxed only where that promised a gain, this state lies 0.6 meV per Np below parallel spins. Relaxing this order promised next to no gain, so its structure is the one to which the parallel start relaxed. The list leaves out further states, from +0.1 up.", "The ground state's band edges weren't searched for again with spin–orbit coupling, so its gap with that may be too wide."]}}